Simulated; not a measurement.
{"formula": "Mg8RuPt2", "space_group": "Immm", "property": "plasma frequency and Fermi velocity", "method": {"name": "r²SCAN", "program": "The DFT code and BoltzTraP2 26.3.1", "known_error": "In our tests on 28 metals, its plasma frequencies missed the measured ones by 13% in the median and were mostly too high, most of all in the magnets Fe and FeSn, at 1.7 and 2.6 times the measured."}, "notes": ["BoltzTraP2 interpolated the bands from 485 irreducible k-points. The sums over the Fermi surface are at 300 K, without spin–orbit coupling. The plasma frequency is Drude's, unscreened. All electrons are taken to have one mean free path λ, which isn't calculated. Correlations that make electrons heavier are left out."], "structure": {"cell": {"a": 4.382, "b": 7.354, "c": 12.159}, "sites": [["Mg", "4g", 0, 0.3097, 0], ["Mg", "4i", 0, 0, 0.1408], ["Mg", "8l", 0, 0.2174, 0.3456], ["Ru", "2b", 0, 0.5, 0.5], ["Pt", "4j", 0.5, 0, 0.3004]], "relaxed_in": "r²SCAN", "starting_structure": "a calculated one from the Alexandria database"}, "values": {"plasma_frequency_eV": 4.52, "rms_fermi_velocity_1e5_m_per_s": 5.83, "resistivity_times_mean_free_path_1e-16_ohm_m2": 15.2, "lowest_plasma_frequency_eV": 3.38, "highest_plasma_frequency_eV": 5.17, "resistivity_times_mean_free_path_along_best_axis_1e-16_ohm_m2": 11.5, "resistivity_times_mean_free_path_along_worst_axis_1e-16_ohm_m2": 26.2}, "ground_state": {"method": "r²SCAN", "program": "dft", "energy_above_hull_meV_per_atom": 58, "magnetic_order": "none"}, "notes_on_the_results": {"notes": ["The plasma frequency is 5.17 eV along a, 4.82 along b and 3.38 along c, with a root mean square of 4.52. On their own k-mesh, these sums have 0.41 states per eV and atom at the Fermi level.", "The resistivity times λ is 11.5 × 10⁻¹⁶ Ω m² along a, 13.7 along b and 26.2 along c, with a harmonic mean of 15.2."]}, "run_times": {"this_property": ["r²SCAN single point with band energies, 5 runs (11 atoms, 240 k-points): from 8 s (bands at 77 k-points) to 18 s (bands at 320 k-points) on 16 vCPUs (AMD EPYC), summing to 71 s.", "BoltzTraP2, band interpolation and Boltzmann transport, 3 runs (11 atoms, 6 bands): from 5 s (77 irreducible k-points) to 6 s (485 irreducible k-points) on 4 vCPUs (AMD EPYC), summing to 16 s.", "Together these used 20 vCPU-minutes."]}}